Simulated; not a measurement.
{"formula": "CuGaS2", "space_group": "I-42d", "property": "the optical frequencies, with the atoms that move in each", "method": {"name": "lattice dynamics at Γ, starting from the crystal as relaxed in AM05", "program": "VASP 6.6.1", "run_in": "AM05", "as_run": ["VASP calculated the vibrations at Γ from displacements in AM05, for the relaxed crystal."], "in_general": "The harmonic frequencies at the zone centre of the primitive cell are calculated in the ground state's own method and magnetic order, for a metal or an insulator. They leave out the longitudinal shift, anharmonicity and the rest of the zone, so they can't show that a crystal is stable. Against 15 or more crystals' measurements, r²SCAN's and HSE06's highest frequency was typically 2 or 3% off, more if soft. Our DFT code gives the force constants, or VASP the forces on displaced atoms, from which our own scripts take them. The scripts impose the crystal's symmetry and the acoustic sum rule, and find the modes."}, "notes": ["VASP calculated the vibrations at Γ from displacements in AM05, for the relaxed crystal."], "values": {"lowest_optical_vibration_at_Γ_in_cm⁻¹": 85, "highest_vibration_at_Γ_without_the_longitudinal_shift_in_cm⁻¹": 353}, "structure": {"cell": {"a": 5.292, "c": 10.504}, "sites": [["Cu", "4a", 0, 0, 0], ["Ga", "4b", 0, 0, 0.5], ["S", "8d", 0.2462, 0.25, 0.125]], "relaxed_in": "AM05", "starting_structure": "a measured one from the Crystallography Open Database"}, "notes_on_the_results": {"notes": ["Optical vibrations at Γ in cm⁻¹, each with the element that has the largest share of its kinetic energy: 85 (×2, 73% Cu), 102 (49% Cu), 110 (72% Cu), 118 (×2, 60% Ga), 171 (×2, 52% Cu), 196 (64% Ga), 262 (72% S), 274 (×2, 77% S), 300 (100% S), 307 (100% S), 325 (×2, 69% S), 338 (100% S), 345 (×2, 81% S), 350 (81% S), 353 (83% S). In a polar crystal these are the transverse frequencies.", "Each element's frequency in cm⁻¹, if one of its atoms moved in every primitive cell, all in step, with the other atoms held, as a root mean square over sites and directions: Cu 139, Ga 198 and S 292. The root mean square of all the frequencies at Γ, with the three acoustic ones as zero, is 240 cm⁻¹."]}, "run_times": {"this_calculation": ["VASP, AM05 forces in one displaced cell for Γ phonons, 7 runs (8 atoms, 147 k-points): 48 to 85 s each on 16 vCPUs, summing to 7.6 min."]}}